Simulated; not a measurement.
{"formula": "SrMg3SnN4", "space_group": "Cm", "property": "piezoelectric response", "method": {"name": "r²SCAN, from the Berry phases and stresses of strained cells, the Born charges and the vibrations at Γ, at 0 K", "program": "dft", "known_error": "In our tests of r²SCAN on three crystals like wurtzite, d₃₃ was 2 to 20% from the measured one, and a soft crystal's coefficients, or those whose electrons' and atoms' parts largely cancel, can be much further off."}, "notes": ["The coefficients are the independent ones of one domain, in Voigt's notation, with x along a and y in the plane of a and b. e is for a held strain, and d for a free crystal. Both change sign in the inverted crystal.", "The values leave out spin–orbit coupling.", "The remaining notes are on the crystal's structure and ground state.", "The gap in r²SCAN is typically 20 to 30% too narrow, by our tests."], "values": {"largest_longitudinal_e_C_per_m2": 1.36, "largest_longitudinal_d_pC_per_N": 14.3, "largest_shear_d_pC_per_N": 18.6, "size_of_hydrostatic_d_pC_per_N": 4.4, "largest_longitudinal_g_mV_m_per_N": 84.5, "largest_thickness_coupling_k2_percent": 7.4, "largest_shear_thickness_coupling_k2_percent": 8.6, "largest_clamped_film_e31f_C_per_m2": 1.1, "largest_harvesting_figure_GPa": 7.6, "e_C_per_m2": {"e11": 1.15, "e12": 0.22, "e13": -0.16, "e15": -0.51, "e24": 0.05, "e26": 0.73, "e31": -0.28, "e32": -0.09, "e33": 0.0, "e35": 0.15}, "d_pC_per_N": {"d11": 13.0, "d12": -0.3, "d13": -8.5, "d15": -9.0, "d24": 1.9, "d26": 15.2, "d31": -2.9, "d32": -0.1, "d33": 1.7, "d35": 2.5}, "elastic_constants_GPa": {"C11": 163, "C12": 58.2, "C13": 94.1, "C22": 218, "C23": 59.0, "C33": 158, "C44": 52.8, "C55": 78.3, "C66": 48.6, "C15": 16.8, "C25": -2.6, "C35": 2.4, "C46": -3.3}}, "structure": {"cell": {"a": 12.083, "b": 3.453, "c": 8.53, "beta": 134.4}, "sites": [["Sr", "2a", 0, 0, 0], ["Mg", "2a", 0.176, 0, 0.8396], ["Mg", "2a", 0.3687, 0, 0.5541], ["Mg", "2a", 0.8035, 0, 0.1846], ["Sn", "2a", 0.6291, 0, 0.458], ["N", "2a", 0.2334, 0, 0.6591], ["N", "2a", 0.3999, 0, 0.1829], ["N", "2a", 0.5886, 0, 0.8559], ["N", "2a", 0.7475, 0, 0.3628]], "relaxed_in": "r²SCAN", "starting_structure": "a calculated one, made by putting other elements into a structure from the Materials Project or the Crystallography Open Database and relaxing it with the learned potential PET-OMat"}, "ground_state": {"method": "r²SCAN", "program": "dft", "energy_above_hull_meV_per_atom": 34, "magnetic_order": "none"}, "notes_on_the_results": {"notes": ["The longitudinal e is largest in size along (x, y, z) = (−0.95, 0.00, 0.31), at −1.36 C/m². Of that, +0.15 comes from the electrons with the atoms held, and −1.51 from the atoms' shifts.", "A plate's most nearly longitudinal thickness vibration has a coupling k² of up to 7.4%, with the plate's normal along (x, y, z) = (−0.97, 0.00, 0.25). Along it, the static permittivity with the cell held is 16.7, and the stiffness against stretching is 157 GPa. A shear thickness vibration's k² is up to 8.6%, with the normal along (x, y, z) = (0.93, 0.00, 0.36). Its motion is along (x, y, z) = (−0.51, 0.00, 0.86), with an e of 0.77 C/m² in size and a stiffness at zero field of 45.4 GPa. The static permittivity along that normal is 15.8.", "In a film that its substrate holds in the plane, the transverse coefficient e₃₁,f, which is the charge on its faces for a stretch in the plane, is up to 1.10 C/m² in size, with the film's normal along (x, y, z) = (−0.92, 0.00, 0.39). With that normal, e₃₁,f is +1.10 C/m² for a stretch along (x, y, z) = (0.39, 0.00, 0.92), against +0.27 for one across that. Of the +1.10, −0.25 comes from the electrons with the atoms held, and +1.35 from the atoms' shifts, to which the vibration at 115 cm⁻¹ (57% Sr, 15% N, 15% Sn and 12% Mg, by kinetic energy) gives +0.83. The harvesting figure e₃₁,f²/ε is up to 7.6 GPa, with the normal along (x, y, z) = (−0.93, 0.00, 0.38), where the film's relative permittivity is 18.2.", "In size, the largest longitudinal d is 14.3 pC/N, along (x, y, z) = (−0.98, 0.00, 0.20). The largest voltage coefficient g of a plate with electrodes on its faces, which is d over the free crystal's permittivity, both along its normal, is 84.5 mV m/N, along (x, y, z) = (−0.98, 0.00, 0.19). The largest shear coefficient of any cut is 18.6 pC/N in size, with the field along (x, y, z) = (−0.68, 0.00, 0.73), and the shear in a plane that contains the field. The hydrostatic coefficient, which is the polarisation that an equal pressure on all sides gives, is 4.4 pC/N in size.", "The remaining notes are on the crystal's structure and ground state.", "The crystal lies 34 meV per atom above another structure of this formula, one built by analogy with a form of SrMg₃SiN₄, in space group I4_1/a."]}, "run_times": {"this_property": ["r²SCAN DFPT Γ-point phonons, permittivity and Born charges with their ground state (9 atoms, 180 k-points, 810-point k-mesh for the density and further k-points of its own for the field's response): 2.1 min on 16 vCPUs (Intel Xeon).", "r²SCAN single point with Berry-phase polarisation, 9 runs (9 atoms, 10×10×10 k-mesh): 20 to 61 s each on 16 vCPUs (Intel Xeon), summing to 5.1 min.", "Together these used 1.9 vCPU-hours."]}}